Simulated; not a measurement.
{"formula": "Mg16HfAl12", "space_group": "R3m", "property": "relaxed structure and formation energy", "method": {"name": "r²SCAN", "program": "dft", "known_error": "On alloys and other crystals with few anions or none in our tests, it missed measured formation enthalpies by 0.05 eV per atom and volumes by 1.5% on average. Its competing phases and elements may have used any of our builds. Put on one zero, their energies agreed within 0.13 meV per atom in nine of ten, but about one magnetic run in fifty ended in another state."}, "notes": ["A learned potential took the relaxation's first steps, and DFT finished it. No distortion of lower symmetry was looked for, except any that an order of spins or orbitals brings, so the crystal may be unstable against one.", "The values with spin–orbit coupling rest on a further run, with no atom moved. All the others leave it out.", "The hull is built from a list of measured and predicted phases of these elements, in the same method. Most of those were relaxed by a learned potential and then loosely by DFT, which in a few left the potential's cell as it was.", "In our tests the cohesive energies of 22 transition metals missed by 0.4 eV per atom on average, and a compound carries its elements' errors in proportion.", "The states at the Fermi level are averaged over about 0.1 eV.", "A label such as Mg1 counts that element's sites, in the structure's order.", "The formation energy is relative to hcp Mg, hcp Hf and fcc Al.", "Our list of phases has no other structure of this formula, so none was compared.", "The relaxed crystal is itself among the listed phases, one from the Materials Project."], "structure": {"cell": {"a": 14.928, "c": 8.777}, "sites": [["Mg", "3a", 0, 0, 0], ["Mg", "9b", 0.1085, 0.8915, 0.4929], ["Mg", "9b", 0.1132, 0.8868, 0.8796], ["Mg", "9b", 0.1989, 0.8011, 0.1141], ["Mg", "18c", 0.0326, 0.3604, 0.3587], ["Hf", "3a", 0, 0, 0.3667], ["Al", "9b", 0.2122, 0.7878, 0.5946], ["Al", "9b", 0.2729, 0.7271, 0.3482], ["Al", "18c", 0.0013, 0.1794, 0.1852]], "relaxed_in": "r²SCAN", "before_relaxation": {"source": "a calculated one from the Materials Project", "space_group": "R3m", "cell": {"a": 15.036, "c": 8.813}, "sites": [["Mg", "3a", 0, 0, 0], ["Mg", "9b", 0.1086, 0.8914, 0.4927], ["Mg", "9b", 0.1132, 0.8868, 0.8791], ["Mg", "9b", 0.1985, 0.8015, 0.1139], ["Mg", "18c", 0.0327, 0.3599, 0.3583], ["Hf", "3a", 0, 0, 0.3682], ["Al", "9b", 0.2118, 0.7882, 0.5943], ["Al", "9b", 0.2729, 0.7271, 0.3477], ["Al", "18c", 0.0013, 0.1797, 0.1848]]}}, "values": {"formation_energy_eV_per_atom": -0.036, "energy_above_hull_meV_per_atom": 39, "cohesive_energy_eV_per_atom": 2.69, "band_gap_eV": 0.0, "states_at_fermi_level_per_eV_per_atom": 0.37, "unenhanced_sommerfeld_coefficient_mJ_per_K2_per_mol_of_atoms": 0.86, "density_g_per_cm3": 2.62, "volume_Å3_per_atom": 19.47, "magnetic_order": "none", "formation_energy_with_spin_orbit_eV_per_atom": -0.036, "band_gap_with_spin_orbit_eV": 0.0, "states_at_fermi_level_with_spin_orbit_per_eV_per_atom": 0.37, "dimensions_of_bonding": 3, "is_polar": true, "nearest_neighbours_Å": {"Al–Al": 2.64, "Mg–Al": 2.81, "Mg–Mg": 3.01, "Mg–Hf": 3.02}, "neighbours": {"Mg1": "3 Mg at 3.11 Å, 12 Al (6 at 3.13 and 6 at 3.20 Å) and 1 Hf at 3.22 Å", "Mg2": "5 Al (1 at 2.83, 2 at 2.94 and 2 at 3.05 Å), 1 Hf at 3.02 Å and 7 Mg (4 at 3.11, 2 at 3.22 and 1 at 3.40 Å)", "Mg3": "7 Mg at 3.01 to 3.51 Å and 6 Al (2 at 3.05, 2 at 3.06 and 2 at 3.08 Å)", "Mg4": "5 Al (1 at 2.81, 2 at 2.91 and 2 at 3.18 Å), 7 Mg at 3.02 to 3.22 Å and 1 Hf at 3.55 Å", "Mg5": "5 Al at 2.93 to 3.26 Å and 8 Mg (7 at 3.01 to 3.13 and 1 at 3.51 Å)", "Hf": "7 Mg (3 at 3.02, 1 at 3.22 and 3 at 3.55 Å) and 9 Al (6 at 3.11 and 3 at 3.18 Å)", "Al1": "3 Al (1 at 2.67 and 2 at 2.76 Å) and 8 Mg at 2.83 to 3.20 Å", "Al2": "3 Al (1 at 2.67 and 2 at 2.71 Å), 8 Mg at 2.81 to 3.26 Å and 1 Hf at 3.18 Å [distorted icosahedron]", "Al3": "3 Al (1 at 2.64, 1 at 2.70 and 1 at 2.76 Å), 7 Mg at 2.91 to 3.18 Å and 1 Hf at 3.11 Å"}, "lowest_mixture_of_other_formulas": [{"formula": "Mg3Al2", "space_group": "P4_132", "share_of_atoms": 0.776, "formation_energy_eV_per_atom": -0.018, "structure_is_from": "OQMD"}, {"formula": "HfAl3", "space_group": "I4/mmm", "share_of_atoms": 0.138, "formation_energy_eV_per_atom": -0.439, "structure_is_from": "the Materials Project"}, {"formula": "Mg", "share_of_atoms": 0.086}], "energy_above_that_mixture_meV_per_atom": 39}, "notes_on_the_results": {"notes": ["No moments survive from a start with parallel spins."]}, "run_times": {"relaxation_and_ground_state": ["The learned potential PET-MAD, first guess at the structure, which DFT may not use (29 atoms): 15 s on 4 vCPUs (Intel Xeon).", "r²SCAN single point, 2 runs (29 atoms): 38 s (4×4×4 k-mesh, light settings) and 59 s (3×3×3 k-mesh, spin-polarised) on 4 vCPUs (Intel Xeon).", "r²SCAN single point, 2 runs (29 atoms): 10 s (4×4×4 k-mesh, spin-polarised, light settings) and 31 s (6×6×6 k-mesh) on 16 vCPUs.", "r²SCAN relaxation (29 atoms, 80 k-points, 5 steps): 28 s on 16 vCPUs (Intel Xeon).", "r²SCAN single point with band energies (29 atoms, 5×5×5 k-mesh, bands at 66 k-points): 36 s on 16 vCPUs (Intel Xeon).", "r²SCAN single point with density of states (29 atoms, 32 k-points, 256-point k-mesh for the density of states): 12 s on 16 vCPUs (AMD EPYC).", "r²SCAN+SOC single point with density of states (29 atoms, 32 k-points, 256-point k-mesh for the density of states): 32 s on 16 vCPUs (AMD EPYC).", "Together these used 47 vCPU-minutes."]}}